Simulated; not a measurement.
{"formula": "Ba6Sb3O2", "space_group": "I4/mmm", "property": "optical response and colour of a metal", "method": {"name": "r²SCAN+rVV10", "program": "dft", "known_error": "In our tests on 21 metals, its reflectance near 633 nm missed the measured one by 4 percentage points in the median, but by 19 to 28 in copper, TiN and AuAl₂, and in an earlier test by 38 in VN."}, "notes": ["The spectrum is that of independent particles, without local fields or spin–orbit coupling. The free electrons' damping isn't calculated, but taken as 0.1 eV. The transitions between bands are smeared by 0.1 eV, and their lifetimes, which would smooth peaks and dips, are left out.", "A reflectance is a flat surface's at normal incidence, and the colour is that of its mirror reflection in daylight. They and ε are means over polarisations. The film is free-standing and has that mean ε, and the sunlight is AM1.5G. The sphere is far smaller than the wavelength, and a value for a range is a mean over photon energy.", "The lowest plasmon is taken as the first energy at which ε₁ rises through zero with an ε₂ under 2, or under 5 if that zero is sharp. The strongest peak of energy loss can lie far higher."], "structure": {"cell": {"a": 5.273, "c": 27.961}, "sites": [["Ba", "4e", 0, 0, 0.3044], ["Ba", "8g", 0, 0.5, 0.0852], ["Sb", "2a", 0, 0, 0], ["Sb", "4e", 0, 0, 0.1744], ["O", "4e", 0, 0, 0.3947]], "relaxed_in": "r²SCAN+rVV10", "starting_structure": "a calculated one from the Alexandria database"}, "values": {"unscreened_plasma_energy_of_free_electrons_eV": 1.56, "least_unscreened_plasma_energy_over_polarisations_eV": 0.25, "polarisation_of_plasmon_and_onset": "across c", "lowest_plasmon_eV": 0.98, "interband_onset_eV": null, "width_of_clear_window_above_plasmon_eV": 0.87, "reflectance_percent": {"450 nm": 26, "550 nm": 25, "633 nm": 22, "650 nm": 21}, "permittivity_at_633_nm": {"ε1": 7.2, "ε2": 1.6}, "interband_ε2": {"0.5 eV": 14, "0.75 eV": 4.0, "1 eV": 1.7, "1.25 eV": 0.79, "1.5 eV": 0.07, "2 eV": 1.7, "3 eV": 4.7, "5 eV": 5.8}, "colour_CIELAB": {"L*": 56, "a*": -3, "b*": -2, "C*": 4}, "sunlight_absorbed_by_an_opaque_piece_percent": 76, "daylight_through_a_10_nm_film_percent": 67, "width_of_hyperbolic_range_eV": 0.0, "absorption_of_a_small_sphere_in_water_um2_per_um3": {"400 to 700 nm": 7.5, "700 to 1350 nm": 3.7}, "mean_interband_ε2_from_800_to_2500_nm": 3.0}, "ground_state": {"method": "r²SCAN+rVV10", "program": "dft", "energy_above_hull_meV_per_atom": 56, "magnetic_order": "none"}, "notes_on_the_results": {"notes": ["The free electrons' plasma energy is 1.56 eV (1.9 across c and 0.3 along c). The plasmon is given for light polarised across c, where the crystal conducts best. With the transitions between bands, the lowest plasmon lies at 0.98 eV, where that polarisation's ε₁ rises through zero and ε₂, with the free electrons' part, is 0.93. By axis, the lowest plasmons are: 0.98 eV across c and none under 8 eV (a zero at 1.06 eV is too damped) along c.", "Up to 8 eV, the mean ε₂ of the transitions between bands has a local peak of 7.4 at 4.1 eV. For light polarised across c, the ε₂ of the transitions between bands is already over 1 at 0.3 eV, the lowest energy that is looked at, so no onset is given. But it falls under 1 higher up. Counting only energies below 5 eV, it stays there longest from 0.85 eV, and that stretch ends at 1.85 eV. It stays under 1 from the plasmon up to 1.85 eV, which is a clear window of 0.87 eV.", "Between 0.5 and 5 eV, a small sphere of it in water absorbs with its most prominent peak at 0.82 eV, where its cross-section for each volume is 34 μm² per μm³ and ε is −3.1 + 1.8i for the polarisation that absorbs most. By 5 eV that cross-section has risen further, to 50. The sphere's plasmon needs ε₁ near −3.5 and a small ε₂.", "From 5.56 eV to 5.94 eV, ε₁ is negative for one polarisation and positive for another, and that is the widest of several such stretches. But to count as hyperbolic it has to be larger in size than ε₂ in both, and no such range is 0.05 eV wide. Within that stretch it comes nearest at 5.72 eV, where ε is −1.0 + 5.6i across c and 1.2 + 5.2i along c."]}, "run_times": {"this_property": ["r²SCAN+rVV10 single point with independent-particle optics (11 atoms, 144 k-points, 192 bands, k·p interpolation between the k-points): 2.4 min on 4 vCPUs (AMD EPYC)."]}}